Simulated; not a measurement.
{"formula": "Li2PO2N", "space_group": "Cmc2_1", "property": "band gap under pressure", "method": {"name": "r²SCAN, from cells of slightly less and more volume with the shape and atoms relaxed, at 0 K", "program": "dft", "known_error": "In our tests of r²SCAN on nine mostly stiff crystals without moments, the gap's dE/d ln V was on average 1.0 eV from the measured one and its dE/dP 7 meV per GPa, though a soft crystal's error per GPa can be many times that."}, "notes": ["The remaining notes are on the crystal's structure and ground state.", "The gap in r²SCAN is typically 20 to 30% too narrow, by our tests."], "values": {"gap_slope_with_pressure_meV_per_GPa": 83.8, "gap_slope_with_log_volume_eV": -7.91, "least_direct_gap_slope_with_log_volume_eV": -7.95, "hydrostatic_bulk_modulus_GPa": 94.3}, "structure": {"cell": {"a": 9.012, "b": 5.384, "c": 4.701}, "sites": [["Li", "8b", 0.1663, 0.1585, 0], ["P", "4a", 0, 0.3448, 0.498], ["O", "8b", 0.1397, 0.1931, 0.4158], ["N", "4a", 0, 0.385, 0.8423]], "relaxed_in": "r²SCAN", "starting_structure": "a calculated one from the Materials Project"}, "ground_state": {"method": "r²SCAN", "program": "dft", "energy_above_hull_meV_per_atom": 0, "band_gap_eV": 6.53, "magnetic_order": "none"}, "notes_on_the_results": {"notes": ["With 2% less and more volume (steps of 0.02 in ln V), and the shape and atoms relaxed, the pressure changes by +1.97 and −1.80 GPa, which is a bulk modulus of 94.3 GPa. Each 1% of volume changes a by 0.39%, b by 0.35% and c by 0.26%.", "The r²SCAN gap changes by +159 meV when squeezed and by −157 meV when stretched, so dE/d ln V is −7.91 eV and dE/dP is 83.8 meV per GPa.", "The least direct gap changes by +160 meV when squeezed and by −158 meV when stretched, so its dE/d ln V is −7.95 eV and its dE/dP is 84.3 meV per GPa."]}, "run_times": {"this_property": ["r²SCAN relaxation in a fixed cell, 6 runs (12 atoms, 336 k-points): from 6 s (1 step) to 14 s (6 steps) on 16 vCPUs (AMD EPYC), summing to 64 s.", "r²SCAN single point with band energies, 3 runs (12 atoms, 96 k-points): from 9 s (bands at 56 k-points) to 10 s (bands at 52 k-points) on 4 vCPUs (AMD EPYC), summing to 28 s.", "Together these used 19 vCPU-minutes."]}}